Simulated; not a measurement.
{"formula": "Sc2TiVO6", "space_group": "R3", "property": "dielectric response", "method": {"name": "r²SCAN+U (U = 1.4 eV on Ti and 1 eV on V) finite displacements for the vibrations and the Born charges, by forces and Berry phases, and HSE06 perturbation theory for the electronic permittivity, at 0 K, in its magnetic order and averaged over that order's domains", "program": "dft", "known_error": "In our tests of this method on magnetic insulators in which HSE06 gave a value, most of them with a U, the electronic permittivity was typically 5% from the measured one (12 crystals, whose mean errors reached 10%), and the static one typically 7% (15, many measured at room temperature, whose mean errors reached 21%)."}, "notes": ["Perturbation theory here doesn't take r²SCAN with spin, so the electronic permittivity is HSE06's, on the same structure.", "The indices and the reflectance, at normal incidence, hold well below the gap and above the vibrations, and the polarisability is by Clausius and Mossotti's relation. A single permittivity is a mean over directions, and the single index and the reflectance follow from the mean electronic permittivity. The principal indices are listed lowest first, and the birefringence is their spread.", "Tensors have x along a and y in the plane of a and b, and a Born tensor is that of the atom at its site's listed position, with a row for each direction of the field. An element's sites are numbered in the structure's order.", "The listed frequencies are harmonic, at Γ and transverse, with each degenerate set given once. Stability away from Γ wasn't calculated.", "The static permittivity is for a cell that keeps its shape, so it leaves out any part from a piezoelectric strain.", "The remaining notes are on the crystal's structure and ground state.", "In our tests on oxides, the gap in r²SCAN with a U missed measured ones by 0.5 eV on average, and was about as often too wide as too narrow.", "r²SCAN+U can choose the wrong magnetic order, or give one to a crystal that really has none."], "caution": "Some of these results are doubtful; see the notes after them.", "structure": {"cell": {"a": 5.223, "c": 14.041}, "sites": [["Sc", "3a", 0, 0, 0], ["Sc", "3a", 0, 0, 0.4963], ["Ti", "3a", 0, 0, 0.2061], ["V", "3a", 0, 0, 0.7032], ["O", "9b", 0.0361, 0.3413, 0.2702], ["O", "9b", 0.0448, 0.6725, 0.7746]], "relaxed_in": "r²SCAN+U (U = 1.4 eV on Ti and 1 eV on V)", "starting_structure": "a calculated one from the Alexandria database"}, "values": {"static_permittivity": 19.5, "electronic_permittivity": 5.57, "ionic_permittivity": 13.9, "refractive_index": 2.36, "principal_refractive_indices": [2.342, 2.368, 2.368], "birefringence": 0.027, "reflectance_below_the_gap": 0.164, "electronic_polarisability_Å3_per_formula_unit": 15.9, "static_permittivity_tensor": [[19.4, 0, 0], [0, 19.4, 0], [0, 0, 19.6]], "electronic_permittivity_tensor": [[5.61, 0, 0], [0, 5.61, 0], [0, 0, 5.48]], "born_charges_e": [{"site": "Sc1", "mean": 4.21, "tensor": [[4.3, 0.14, 0], [-0.14, 4.3, 0], [0, 0, 4.02]]}, {"site": "Sc2", "mean": 3.91, "tensor": [[4.13, 0.07, 0], [-0.07, 4.13, 0], [0, 0, 3.46]]}, {"site": "Ti", "mean": 5.76, "tensor": [[5.87, 0.32, 0], [-0.32, 5.87, 0], [0, 0, 5.54]]}, {"site": "V", "mean": 1.4, "tensor": [[1.38, 0.15, 0], [-0.15, 1.38, 0], [0, 0, 1.43]]}, {"site": "O1", "mean": -2.55, "tensor": [[-2.35, 0.42, 0.73], [0.65, -3.1, -0.64], [0.94, -0.82, -2.2]]}, {"site": "O2", "mean": -2.54, "tensor": [[-2.89, -0.33, -0.19], [-0.1, -2.13, 0.67], [-0.26, 0.56, -2.61]]}], "infrared_active_frequencies_cm-1": [200, 250, 264, 267, 285, 315, 333, 352, 364, 406, 425, 439, 462, 484, 523, 556, 606, 640], "permittivity_that_each_adds": [0.63, 0.15, 0.42, 0.93, 1.05, 2.25, 2.36, 1.08, 0.02, 0.07, 2.67, 0.81, 0.11, 0.43, 0.86, 0.0, 0.06, 0.01], "other_optical_frequencies_cm-1": [], "highest_polar_longitudinal_frequency_cm-1": 724}, "ground_state": {"method": "r²SCAN+U", "program": "dft", "energy_above_hull_meV_per_atom": 31, "magnetic_order": "antiferromagnetic"}, "notes_on_the_results": {"notes": ["Of the 13.9 that the ions add to the mean permittivity, 2.67 comes from the vibration at 425 cm⁻¹ (kinetic energy 83% O and 11% Sc), 2.36 from that at 333 cm⁻¹ (67% O, 19% V and 13% Sc) and 2.25 from that at 315 cm⁻¹ (74% O and 14% V). The lowest vibration that adds 0.1 or more is at 200 cm⁻¹ (57% Sc, 26% Ti and 16% V), and adds 0.63. The polar vibrations' mean frequency, weighted by what each adds and taken over inverse squares, is 329 cm⁻¹.", "The lowest optical vibration's kinetic energy is 57% Sc, 26% Ti and 16% V, and the highest one's 99% O.", "Where the gap without exact exchange is narrow or closed, as it is here, HSE06's electronic permittivity can be far off.", "For comparison, the crystal was relaxed again and calculated wholly in PBEsol, with a U of 2.4 eV on V. Its volume there is 1.6% smaller. Its gap on the k-mesh is then 1.06 eV. That gives a mean electronic permittivity of 7.97 and a static one of 23.0, with the lowest vibration at 196 cm⁻¹. That relaxation, and any run in PBEsol with phonons or Berry phases, count in this record's times, but not in its values."]}, "run_times": {"this_property": ["r²SCAN+U finite-difference Γ-point phonons with their ground state (20 atoms, 96 k-points, spin-polarised): 23 min on 16 vCPUs (AMD EPYC).", "r²SCAN+U single point with Berry-phase polarisation, 61 runs (20 atoms, 245 k-points, spin-polarised): 40 s to 3.5 min each on 16 vCPUs, summing to 97 min.", "HSE06 single point (20 atoms, 36 k-points, spin-polarised): 2.2 min on 16 vCPUs (Intel Xeon).", "HSE06 DFPT permittivity and Born charges with their ground state (20 atoms, 36 k-points, further k-points of its own for the field's response, spin-polarised): 11 min on 32 vCPUs (Intel Xeon).", "PBEsol+U single point (20 atoms, 48 k-points, spin-polarised): 38 s on 4 vCPUs (AMD EPYC).", "PBEsol+U single point (20 atoms, 192 k-points, spin-polarised): 26 s on 16 vCPUs (AMD EPYC).", "PBEsol+U relaxation (20 atoms, 48 k-points, spin-polarised, 6 steps): 22 s on 16 vCPUs (AMD EPYC).", "PBEsol+U single point with band energies, 2 runs (20 atoms, 192 k-points, spin-polarised): 34 s (bands at 52 k-points) and 57 s (bands at 156 k-points) on 16 vCPUs (AMD EPYC).", "PBEsol+U DFPT Γ-point phonons, permittivity and Born charges with their ground state (20 atoms, 96 k-points, further k-points of its own for the field's response, spin-polarised): 5.2 min on 16 vCPUs (Intel Xeon).", "Together these used 40 vCPU-hours."]}}